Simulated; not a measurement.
{"kind": "a ferroelectric domain wall's energy and its barrier to moving", "material": "Hf₀.₅Zr₀.₅O₂ (ordered, in planes that alternate along c)", "phase": "the polar orthorhombic phase (Pca2₁), with its long axis a, its polar and spacer layers of oxygen stacked along b, and its polar axis c. Its non-polar parent is taken as the cubic fluorite", "condition": "on its own relaxed lattice", "wall": "180° wall on (110), with the tetragonal pattern kept and the polar layers shifted by half a cell", "domains": "B is A under the operation (a,−b,−c) about a cation's site of the cubic fluorite. The tetragonal pattern is the oxygen columns' alternating shift along a.", "route": "As the wall moves, each oxygen stays within its own tetrahedron of cations.", "method": "Plane-wave PAW DFT at 0 K, with no applied field and no zero-point energy, in our DFT code, whose builds are named with the runs below. The main method is r²SCAN+rVV10, on whose forces the structures were relaxed. The periodic cell has 180 sites and two walls, and is 55 Å long. Its first two vectors are the single domain's, and its third was free. The two domains were joined at a plane and relaxed, from 1 start. The learned potential PET-MAD then relaxed 15 shaken or shifted copies of one wall, and found no other low form that passed our tests. The step is a climbing elastic band of 7 images, on which one wall moves by 3.64 Å to its next like place, everywhere at once. PET-MAD relaxed 6 starting paths, and DFT 1 of them, with steps that the potential proposed. For those starts and steps, a rough term for long-range electric fields was added to the potential. All that was done again in r²SCAN and PBEsol, each from its own relaxed crystal. The values in LDA and HSE06 are single points on the main method's structures, stretched to each one's own lattice, which tend to agree better than separate relaxations would. Our DFT code's energies are on a 4×3×1 k-mesh through Γ, where the relaxations had it shifted, at a cutoff of 540 eV (510 in HSE06). Its search for lower electronic states was on for each of those points, which were closed shells, without spin. A real wall moves far more easily, by small nuclei and with the help of heat.", "numerical_checks": "In a few early wurtzites and PbTiO₃, VASP's wall energies and barriers on the same structures lay within 3% of these. In 19 walls a search three times as wide changed no energy by over 0.1%, and lowered no barrier by over 3.4 mJ/m² (7%). In short cells of 17 wurtzites and PbTiO₃ the RPA's wall energies lay 3 to 14% over r²SCAN's, and its barriers within 9%. In AgI, CuI and CuBr its energies were 25 to 290% higher, and its barriers up to 41%. In nine fluorites its energies lay within 3%, but for the Pbca wall's, which were about 10 mJ/m² (35 to 71%) lower, and its barriers were up to 54% higher. In longer cells GaN's values moved by under 1%, and the energy and barrier of PbTiO₃'s 90° wall by 1.5 and 11%.", "series": ["Domain walls in Hf₀.₅Zr₀.₅O₂ (ordered, in planes that alternate along c), on its own relaxed lattice, changing the wall", "The 180° wall on (110), with the tetragonal pattern kept and the polar layers shifted by half a cell, moving so that each oxygen stays within its own tetrahedron of cations, in crystals of the fluorite family on their own lattices, changing the crystal"], "lab_check": "No measured wall energy, barrier or binding energy was found for HfO₂ or ZrO₂, so these values are unchecked. Of the first twelve 180° walls calculated in Hf₀.₅Zr₀.₅O₂, the main method's lowest is the one that is locally Pbca, which is the one that has been imaged (PMC8814215). That is a weak test, since earlier calculations agree. A preprint's line scans find more La at two of HfO₂'s walls than in the domains (arXiv:2603.15041), and our mark, set beforehand, was that La paired with a vacancy binds by over 0.05 eV at more than half of the walls. It does so at four of the six that were calculated, one of them by only 0.07 eV, and the other two give no binding, since the vacancy hops. That too is weak, as it tests only a sign, and our rule for telling a hop was settled after those runs.", "wall_energy_mJ_per_m2": {"r²SCAN+rVV10": 395.7, "r²SCAN": 361.6, "PBEsol": 371.4, "LDA": 407.8, "HSE06": 347.2}, "barrier_to_one_step_mJ_per_m2": {"r²SCAN+rVV10": 27.7, "r²SCAN": 24.9, "PBEsol": 28.1, "LDA": 34.8, "HSE06": 20.4}, "agreement": "The methods agree on the sign of the wall's energy, and span 15% of the largest value. The methods agree on the sign of the barrier, and span 41% of the largest value.", "frame": "The wall lies in the xy plane, with the domain A above it and B below, and a step moves it upwards, so that B grows. From the non-polar parent, A's cations are shifted against its anions towards +x, and B's towards −x, and at a 90° wall both towards +z as well. A row is a line of atoms along x.", "in_r²SCAN+rVV10": {"single_domain": {"lattice_Å": {"a": 5.251, "b": 5.039, "c": 5.063}, "change_of_polarisation_as_the_wall_passes_by_Berry_phases_µC_per_cm2": 107.8}, "expansion_across_the_wall_pm": 8, "offset_of_A's_cation_lattice_from_B's_along_x_and_y_pm": [-11, -5], "rows_across_the_wall": {"columns": "element, height above the wall (Å), shift along x (Å) from the middle of its four cations in the cubic parent", "rows": ["O -8.5 0.557", "O -8.5 0.009", "O -6.7 0.006", "O -6.7 0.540", "O -4.8 0.483", "O -4.8 0.003", "O -3.0 0.022", "O -3.0 0.464", "O -1.2 0.246", "O -1.2 0.018", "O 0.6 -0.127", "O 0.6 0.002", "O 2.4 -0.057", "O 2.4 -0.442", "O 4.3 -0.451", "O 4.3 0.003", "O 6.1 -0.006", "O 6.1 -0.530", "O 7.9 -0.548", "O 7.9 -0.011"]}, "bonds_and_charges": {"about": "An ion's neighbours are the counter-ions within 1.27 times the mean of its three shortest bonds.", "in_a_domain": {"Zr": {"ions_by_number_of_neighbours": {"7": 2}, "shortest_mean_longest_bond_Å": [2.032, 2.16, 2.248], "least_and_most_Bader_charge": [2.69, 2.69]}, "O": {"least_and_most_Bader_charge": [-1.36, -1.34]}, "Hf": {"ions_by_number_of_neighbours": {"7": 2}, "shortest_mean_longest_bond_Å": [2.032, 2.144, 2.233], "least_and_most_Bader_charge": [2.73, 2.73]}}, "within_2.9_Å_of_the_wall": {"Zr": {"ions_by_number_of_neighbours": {"7": 3, "8": 1}, "shortest_mean_longest_bond_Å": [2.029, 2.188, 2.57], "least_and_most_Bader_charge": [2.69, 2.71]}, "O": {"least_and_most_Bader_charge": [-1.39, -1.32]}, "Hf": {"ions_by_number_of_neighbours": {"7": 1, "8": 1}, "shortest_mean_longest_bond_Å": [2.03, 2.198, 2.489], "least_and_most_Bader_charge": [2.73, 2.74]}}, "the_same_at_the_top_of_the_step": {"Hf": {"ions_by_number_of_neighbours": {"7": 4}, "shortest_mean_longest_bond_Å": [2.025, 2.164, 2.491], "least_and_most_Bader_charge": [2.72, 2.74]}, "O": {"least_and_most_Bader_charge": [-1.38, -1.33]}, "Zr": {"ions_by_number_of_neighbours": {"7": 2}, "shortest_mean_longest_bond_Å": [2.026, 2.177, 2.406], "least_and_most_Bader_charge": [2.69, 2.7]}}}, "step": {"wall's_area_in_the_cell_Å2": 36.8, "images'_energies_meV": [0, 7, 24, 46, 64, 61, 38, 15, 0], "share_of_the_step's_dipole_by_formal_charges": [0.0, 0.09, 0.2, 0.31, 0.48, 0.59, 0.74, 0.87, 1.0], "furthest_move": "O, by 0.67 Å", "order": "The cell's 3 moving rows go partly out of step.", "field_that_would_tilt_every_image_below_the_start_to_first_order_MV_per_cm": 1.6}}, "in_r²SCAN": {"lattice_Å": {"a": 5.266, "b": 5.051, "c": 5.078}, "change_of_polarisation_as_the_wall_passes_by_Berry_phases_µC_per_cm2": 103.7}, "in_PBEsol": {"lattice_Å": {"a": 5.242, "b": 5.034, "c": 5.056}, "change_of_polarisation_as_the_wall_passes_by_Berry_phases_µC_per_cm2": 108.8}, "band_edges": {"about": "On the k-mesh, with the potentials lined up in the middles of the domains.", "r²SCAN+rVV10": {"gap_of_a_single_domain_eV": 4.519, "gap_of_the_cell_with_walls_eV": 4.511, "shifts_of_its_valence_and_conduction_edges_eV": [0.03, 0.02]}, "HSE06": {"gap_of_a_single_domain_eV": 5.632, "gap_of_the_cell_with_walls_eV": 5.624, "shifts_of_its_valence_and_conduction_edges_eV": [0.03, 0.03]}}, "structure_in_r²SCAN+rVV10": {"about": "The atoms within 5.5 Å of the plane where the domains were joined, in Å.", "cell": [[5.063, 0.0, 0.0], [0.0, 7.278, 0.0], [0.008, -1.502, 54.692]], "atoms": ["Zr 2.578 5.426 -4.743", "Zr 2.593 1.681 -4.596", "O 1.800 3.443 -5.217", "O 4.338 4.258 -4.433", "O 1.306 7.282 -4.330", "O 3.851 7.088 -4.543", "Hf 0.020 0.269 -2.696", "Hf 0.074 3.789 -2.630", "O 1.328 2.118 -2.703", "O 3.864 1.905 -2.945", "O 1.808 4.944 -2.942", "O 4.314 5.719 -2.244", "Zr 2.545 1.949 -0.924", "Zr 2.652 5.563 -1.023", "O 1.555 -0.032 -1.343", "O 4.001 0.458 -0.768", "O 1.317 3.959 -0.677", "O 3.871 3.566 -1.042", "Hf -0.029 3.847 0.888", "Hf -0.153 0.238 1.061", "O 1.067 5.871 1.161", "O 3.678 5.384 0.777", "O 1.202 1.793 0.666", "O 3.724 2.249 1.067", "Zr 2.464 5.564 2.686", "Zr 2.417 2.034 2.641", "O 1.124 3.716 2.651", "O 3.669 3.920 2.968", "O 0.709 0.783 2.939", "O 3.265 0.098 2.243", "Hf -0.075 0.388 4.760", "Hf -0.102 4.141 4.594", "O 0.724 2.364 5.132", "O 3.261 1.527 4.428", "O 1.179 5.791 4.333", "O 3.729 6.013 4.559"]}, "run_times": ["r²SCAN+rVV10 relaxation of the unit cell in our DFT code, with starts or steps proposed by the learned potential PET-MAD, and its Berry phases (12 atoms): 55 s on 8 vCPUs (AMD EPYC).", "r²SCAN+rVV10 relaxations and elastic bands of a clean wall in our DFT code, with starts or steps proposed by the learned potential PET-MAD and a rough term for long-range fields (180 atoms): 4,664 s on 16 vCPUs (AMD EPYC).", "r²SCAN+rVV10 single points in our DFT code, with a search for lower electronic states (180 atoms): 1,140 s on 16 vCPUs (AMD EPYC).", "LDA relaxation of the unit cell in our DFT code, with starts or steps proposed by the learned potential PET-MAD, and its Berry phases (12 atoms): 55 s on 8 vCPUs (AMD EPYC).", "LDA single points in our DFT code, with a search for lower electronic states (180 atoms): 408 s on 16 vCPUs (AMD EPYC).", "HSE06 relaxation of the unit cell in our DFT code, with starts or steps proposed by the learned potential PET-MAD (12 atoms): 60 s on 8 vCPUs (AMD EPYC).", "HSE06 single points in our DFT code, with a search for lower electronic states (180 atoms): 188 s on one H200.", "r²SCAN relaxation of the unit cell in our DFT code, with starts or steps proposed by the learned potential PET-MAD, and its Berry phases (12 atoms): 61 s on 8 vCPUs (AMD EPYC).", "r²SCAN relaxations and elastic bands of a clean wall in our DFT code, with starts or steps proposed by the learned potential PET-MAD and a rough term for long-range fields (180 atoms): 5,724 s on 16 vCPUs (Intel Xeon).", "r²SCAN single points in our DFT code, with a search for lower electronic states (180 atoms): 1,148 s on 16 vCPUs (AMD EPYC).", "PBEsol relaxation of the unit cell in our DFT code, with starts or steps proposed by the learned potential PET-MAD, and its Berry phases (12 atoms): 62 s on 8 vCPUs (AMD EPYC).", "PBEsol relaxations and elastic bands of a clean wall in our DFT code, with starts or steps proposed by the learned potential PET-MAD and a rough term for long-range fields (180 atoms): 3,318 s on 16 vCPUs (AMD EPYC).", "PBEsol single points in our DFT code, with a search for lower electronic states (180 atoms): 398 s on 16 vCPUs (AMD EPYC)."]}